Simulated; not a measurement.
{"formula": "Ca4Th3UN8", "space_group": "R-3m", "property": "electric field gradients and quadrupole couplings", "method": {"name": "r²SCAN", "program": "dft", "known_error": "In our tests on 74 crystals, none a known magnet or with a U, 83 quadrupole couplings lay typically 10% from the measured ones, but small ones can be far off, and in four salts with nearly degenerate d orbitals Fe's Mössbauer splittings were mostly 1.6 to 3 times too large."}, "notes": ["The gradients are for atoms at rest. Vzz is the tensor's principal value of largest size. A coupling is the size of eQVzz/h, for the isotope's tabulated quadrupole moment Q (Stone, IAEA, INDC(NDS)-0833, 2021). A site's number counts its element's sites in the structure's order.", "Spin–orbit coupling is left out, which can move the gradients at and beside Th and U. In our tests it moved some heavy elements' by next to nothing, and Bi's in Bi₂Se₃ by over half.", "We haven't compared a gradient at Th with measurement, so the known error doesn't cover it.", "The gradients are those of the magnetic state, whose order, uneven filling of the orbitals or slight distortion can give a site a gradient or an asymmetry that the structure's symmetry forbids. Where it makes a site's atoms differ, the largest is given. An NQR line leaves out the hyperfine field of that order, which would split it.", "The remaining notes are on the crystal's structure and ground state.", "A partly filled 5f shell has several states in r²SCAN, and a calculation can end in one that is up to 0.1 eV per atom above the lowest, with another gap and another ranking of the magnetic orders. In our tests, r²SCAN's volumes for metals with moments on uranium ran from 4% too small to 7% too large. In our tests against measurement, r²SCAN bound U₂N₃ too strongly, by 0.12 to 0.15 eV per atom, though it had UN's formation energy right.", "r²SCAN can give a metal moments that are too large, or that the real one lacks, and can choose the wrong order."], "caution": "Some of these results are doubtful; see the notes after them.", "values": {"sites": {"Ca1": {"Vzz_1e21_V_per_m2": -0.41, "asymmetry": 0.0, "isotope": "43Ca", "quadrupole_coupling_size_MHz": 0.407, "highest_NQR_line_MHz": 0.087}, "Ca2": {"Vzz_1e21_V_per_m2": -1.21, "asymmetry": 0.71, "isotope": "43Ca", "quadrupole_coupling_size_MHz": 1.19, "highest_NQR_line_MHz": 0.242}, "Th": {"Vzz_1e21_V_per_m2": 36.9, "asymmetry": 0.29, "isotope": "229Th", "quadrupole_coupling_size_MHz": 2775, "highest_NQR_line_MHz": 820}, "U": {"Vzz_1e21_V_per_m2": null}, "N1": {"Vzz_1e21_V_per_m2": 1.16, "asymmetry": 0.0, "Vzz_axis": "along c", "isotope": "14N", "quadrupole_coupling_size_MHz": 0.575, "highest_NQR_line_MHz": 0.431}, "N2": {"Vzz_1e21_V_per_m2": 1.24, "asymmetry": 0.39, "Vzz_axis": "at 29° to its shortest bond (to U)", "isotope": "14N", "quadrupole_coupling_size_MHz": 0.614, "highest_NQR_line_MHz": 0.52}}}, "structure": {"cell": {"a": 7.241, "c": 17.26}, "sites": [["Ca", "3a", 0, 0, 0], ["Ca", "9e", 0.5, 0, 0], ["Th", "9d", 0.5, 0, 0.5], ["U", "3b", 0, 0, 0.5], ["N", "6c", 0, 0, 0.242], ["N", "18h", 0.1586, 0.8414, 0.5735]], "relaxed_in": "r²SCAN", "starting_structure": "a calculated one from the Alexandria database"}, "ground_state": {"method": "r²SCAN", "program": "dft", "energy_above_hull_meV_per_atom": 38, "magnetic_order": "ferromagnetic"}, "notes_on_the_results": {"notes": ["In 10²¹ V/m², Vzz comes out as +20.6 (asymmetry 0.00) at U. That isn't given as a value, since the f shell may be partly filled, and this calculation can't be relied on for which of its orbitals are filled.", "By Löwdin's projections, N1's p orbital along the axis of Vzz holds 1.38 electrons, and the two across it 1.41 each on average; N2's p orbital along the axis of Vzz holds 1.37 electrons, and the two across it 1.40 each on average. These counts move charge from anions to cations, so they compare only between sites with like neighbours, and to about 0.03 electron. In our tests an imbalance of under 0.2 electron followed the gradient poorly.", "At Ca1, Ca2 and Th, a coarser mesh of k-points may change the gradient by up to a quarter, or by 0.04 × 10²¹ V/m² where it is small.", "The remaining notes are on the crystal's structure and ground state.", "The ground state's moments on uranium are the spins alone, without the orbital moments that spin–orbit coupling brings. The real moments on uranium, and their order, may be quite different, and in many such metals they vanish.", "The ground state's Fermi level lies about 0.4 eV above a gap of about 0.5 eV, with 1 electron between them for every 16 atoms. DFT can miss strong correlation in the 5f bands of uranium, so the real states at the Fermi level may be quite different."]}, "run_times": {"this_property": ["r²SCAN single point with electric field gradients, 2 runs (16 atoms, spin-polarised): 35 s (7×7×7 k-mesh) and 42 s (9×9×9 k-mesh) on 16 vCPUs (Intel Xeon).", "r²SCAN single point (16 atoms, 1,024 k-points, spin-polarised): 1.9 min on 16 vCPUs (Intel Xeon).", "Together these used 52 vCPU-minutes."]}}